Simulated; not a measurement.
{"material": "a (101) superlattice of rutile TiO₂ and SnO₂, with 1 and 3 planes of cations in turn, stress-free", "wanted": "its energy against competing phases", "series": ["a (hkl) superlattice of rutile TiO₂ and SnO₂, with 1 and 3 planes of cations in turn, stress-free: the layers' plane changes", "a (101) superlattice of rutile TiO₂ and SnO₂, stress-free: the number of planes of each changes", "a (101) superlattice of rutile TiO₂ and another oxide, with 1 and 3 planes of cations in turn, stress-free: that oxide changes"], "method": "Plane-wave PAW DFT in VASP 6.6.1 (a patched build, r10), at 0 K and without spin, in a neutral periodic cell, Ti₄Sn₁₂O₃₂. It has a cutoff of 600 eV, mostly the GW potentials, a correction for Pulay stress, and 32 k-points, moved a quarter of a step off Γ. The learned potential PET-MAD searched for distortions from 34 shaken starts, and PBEsol relaxed its lowest minimum. Each functional relaxed the atoms and the lattice itself, and went on downhill wherever a vibration at Γ was unstable, alone or with a strain, whose stiffness was taken from the learned potential. So only distortions with this cell's period were tried. Each other phase has its own search and relaxations, in a cell and on a k-mesh of its own. HSE06's energies are for the r²SCAN+rVV10 structures, as PBEsol's on a fine k-mesh plus the hybrid's change from it on a coarse one.", "definitions": "A formula unit is that of the undoped host, TiO₂, with its share of any added or missing atoms. Energies have no zero-point or thermal part, and no surfaces. A cell's framework is the bonds of the cations on Ti's sites, up to 1.3 times each one's mean length. The cell counts as its phase while it keeps most of the ideal framework's bonds, gains few others, and keeps roughly its shape, so it may be tilted, distorted, or rebuilt around a dopant. Coordinations are Hoppe's effective ones. Other compounds of these elements, which weren't tried, may lie lower.", "known_errors": ["Against measurements, where the first method is judged by marks that were set beforehand.", "The enthalpy from undoped rutile to anatase, brookite and α-PbO₂-type TiO₂, in r²SCAN+rVV10, PBEsol, the LDA and HSE06: 3 changes are off by 169%, 287%, 240% and 305% of their mean size (mark 50%); the sign is right in 0, 0, 0 and 0 of 3 (mark 100%). That misses.", "No superlattice has a check against measurements.", "No energy of splitting has a check against measurements.", "In four cases, finer k-meshes moved these energies by up to 1.5 meV per formula unit (6% of that difference), and HSE06's by up to 4 meV (1% of that one).", "The learned potential slightly favours polar forms. Of the first 135 cells that were searched again from another seed, two ended lower, by 1 and 4 meV per formula unit. "], "a_formula_unit_could_split_into": {"rutile TiO₂": 0.25, "rutile SnO₂": 0.75}, "its energy over the compounds into which it could split, in meV per formula unit": {"r²SCAN+rVV10": 63.7, "PBEsol": 67.2, "LDA": 73.2, "HSE06": 63.8, "methods_agree_on_the_sign": "yes"}, "each_phase_in_r²SCAN+rVV10": {"rutile": {"space_group": "Pc", "a_b_c_A": [4.704, 4.714, 3.147], "volume_per_formula_unit_A3": 34.88, "mean_bond_A_and_coordination": {"Ti": [1.958, 5.6], "Sn": [2.057, 6.0]}, "framework's_bonds": {"ideal": 96, "lost": 0, "new": 0}, "largest_shift_from_an_ideal_site_A": 0.14, "HSE06_gap_eV": 3.48}, "rutile TiO₂": {"space_group": "P4_2/mnm", "a_b_c_A": [4.584, 4.584, 2.951], "volume_per_formula_unit_A3": 31.0, "mean_bond_A_and_coordination": {"Ti": [1.954, 6.0]}, "framework's_bonds": {"ideal": 48, "lost": 0, "new": 0}, "largest_shift_from_an_ideal_site_A": 0.0, "HSE06_gap_eV": 3.4}, "rutile SnO₂": {"space_group": "P4_2/mnm", "a_b_c_A": [4.747, 4.747, 3.201], "volume_per_formula_unit_A3": 36.07, "mean_bond_A_and_coordination": {"Sn": [2.061, 6.0]}, "framework's_bonds": {"ideal": 48, "lost": 0, "new": 0}, "largest_shift_from_an_ideal_site_A": 0.01, "HSE06_gap_eV": 2.91}}, "run_times": ["a search with the learned potential PET-MAD, 3 runs (24 to 48 atoms): 56 to 290 s each on 16 vCPUs (AMD EPYC).", "PBEsol relaxation in VASP, 2 runs (48 atoms): 1,681 to 2,371 s each on 32 vCPUs (AMD EPYC, Intel Xeon).", "PBEsol forces on displaced atoms in VASP, 39 runs (48 atoms): 1,779 to 8,126 s each on 32 vCPUs (AMD EPYC, Intel Xeon).", "r²SCAN+rVV10 relaxation in VASP, 2 runs (48 atoms): 3,893 to 5,547 s each on 32 vCPUs (AMD EPYC).", "PBEsol permittivity and Born charges by perturbation theory in VASP, 2 runs (48 atoms): 23,619 to 29,824 s each on 32 vCPUs (AMD EPYC).", "r²SCAN+rVV10 forces on displaced atoms in VASP, 13 runs (48 atoms): 2,879 to 5,071 s each on 32 vCPUs (AMD EPYC, Intel Xeon).", "r²SCAN+rVV10 relaxation under constant forces in VASP, 3 runs (48 atoms): 6,608 to 8,505 s each on 32 vCPUs (AMD EPYC, Intel Xeon).", "a relaxation under constant forces in VASP, with no result as it passed its time limit: 7,204 s on 32 vCPUs (AMD EPYC).", "r²SCAN+rVV10 levels on a fine mesh in VASP (48 atoms): 773 s on 32 vCPUs (AMD EPYC).", "PBEsol relaxation under constant forces in VASP, 2 runs (48 atoms): 2,833 to 5,188 s each on 32 vCPUs (AMD EPYC).", "PBEsol levels on a fine mesh in VASP, 2 runs (48 atoms): 461 to 560 s each on 32 vCPUs (AMD EPYC, Intel Xeon).", "LDA relaxation in VASP (48 atoms): 4,733 s on 32 vCPUs (AMD EPYC).", "LDA forces on displaced atoms in VASP, 11 runs (48 atoms): 2,351 to 3,514 s each on 32 vCPUs (AMD EPYC).", "LDA permittivity and Born charges by perturbation theory in VASP (48 atoms): 28,005 s on 32 vCPUs (AMD EPYC).", "LDA relaxation under constant forces in VASP, 2 runs (48 atoms): 2,698 to 2,971 s each on 32 vCPUs (AMD EPYC).", "LDA levels on a fine mesh in VASP (48 atoms): 471 s on 32 vCPUs (AMD EPYC).", "HSE06 single point in VASP, 3 runs (24 to 48 atoms): 648 to 2,238 s each on 32 vCPUs (AMD EPYC, Intel Xeon).", "dielectric-dependent hybrid single point in VASP (48 atoms): 1,674 s on 32 vCPUs (Intel Xeon).", "PBEsol relaxation in VASP, 6 runs (24 atoms): 154 to 585 s each on 16 vCPUs (AMD EPYC, Intel Xeon).", "PBEsol forces on displaced atoms in VASP, 9 runs (24 atoms): 512 to 931 s each on 16 vCPUs (AMD EPYC, Intel Xeon).", "r²SCAN+rVV10 relaxation in VASP, 3 runs (24 atoms): 811 to 1,492 s each on 16 vCPUs (AMD EPYC).", "PBEsol permittivity and Born charges by perturbation theory in VASP, 2 runs (24 atoms): 1,226 to 1,533 s each on 16 vCPUs (AMD EPYC).", "r²SCAN+rVV10 forces on displaced atoms in VASP, 4 runs (24 atoms): 730 to 854 s each on 16 vCPUs (Intel Xeon).", "LDA relaxation in VASP, 2 runs (24 atoms): 320 to 877 s each on 16 vCPUs (AMD EPYC).", "LDA forces on displaced atoms in VASP, 2 runs (24 atoms): 286 to 532 s each on 16 vCPUs (AMD EPYC, Intel Xeon).", "PBEsol levels on a fine mesh in VASP, 2 runs (24 atoms): 229 to 295 s each on 16 vCPUs (AMD EPYC, Intel Xeon)."]}